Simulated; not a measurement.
{"series": "Permittivity and gap: perovskite SrTiO₃ with n times 1 C for Ti, in the lowest arrangement found, stress-free", "what_changes": "the share", "about": "These values are gathered from the members' own records, and the series may have further members that aren't given here. A pair of members is compared in the methods that have both. The methods disagree on it if two put it in opposite orders, each by more than any stated margin, and it's otherwise too close to tell if one is within that margin. Signs are counted likewise. A percentage is null where the mean size is within the margin. Agreement between methods doesn't show that they're right.", "quantities": [{"quantity": "1000 over the mean static permittivity", "methods_and_checks": [{"for": ["n = 0"], "about": "DFT in VASP at 0 K, in small ordered cells, from structures that the learned potential PET-MAD proposed. Each functional has its own relaxations. A ferroelectric cell's permittivity is that of one frozen domain. So a dopant or strain that makes it more polar can lower it here, and yet raise it at room temperature, by bringing the Curie point nearer. No such permittivity has a check against measurements. Of the checks against measurements that bear on such cells, r²SCAN+rVV10 passed 2 and missed 2, as the members' records say. Undoped SrTiO₃ is slightly ferroelectric here in r²SCAN+rVV10 and PBEsol, but not in the LDA, so a change that undoes this can raise its permittivity. The real crystal isn't polar even when cold, because of its ions' quantum motion, which is left out here."}, {"for": ["n = 1 in 8 formula units, Sr₈Ti₇CO₂₄", "n = 1 in 4 formula units, Sr₄Ti₃CO₁₂"], "about": "DFT in VASP at 0 K, in small ordered cells, from structures that the learned potential PET-MAD proposed. Each functional has its own relaxations. A ferroelectric cell's permittivity is that of one frozen domain. So a dopant or strain that makes it more polar can lower it here, and yet raise it at room temperature, by bringing the Curie point nearer. No such permittivity has a check against measurements. Of the checks against measurements that bear on such cells, r²SCAN+rVV10 passed 2 and missed 3, as the members' records say. It missed the check of changes with doping and alloying. A doped cell is one arrangement in one shape of cell, either of which can decide the sign of a change. Undoped SrTiO₃ is slightly ferroelectric here in r²SCAN+rVV10 and PBEsol, but not in the LDA, so a change that undoes this can raise its permittivity. The real crystal isn't polar even when cold, because of its ions' quantum motion, which is left out here."}], "members": [{"member": "n = 0", "note": "By formal charges, its ions' shifts give a polarisation in µC/cm² of 8.6 in r²SCAN+rVV10, 13.5 in PBEsol and 0 in the LDA. Its own record lists a doubt.", "r²SCAN+rVV10": 1.5, "PBEsol": 3.1, "LDA": 1.5}, {"member": "n = 1 in 8 formula units, Sr₈Ti₇CO₂₄", "note": "By formal charges, its ions' shifts give a polarisation in µC/cm² of 32.8 in r²SCAN+rVV10, 34 in PBEsol and 31.6 in the LDA. Its own record lists a doubt.", "r²SCAN+rVV10": 9.8, "PBEsol": 9.0, "LDA": 10.8}, {"member": "n = 1 in 4 formula units, Sr₄Ti₃CO₁₂", "note": "By formal charges, its ions' shifts give a polarisation in µC/cm² of 54.3 in r²SCAN+rVV10, 55.4 in PBEsol and 54.7 in the LDA. Its own record lists a doubt.", "r²SCAN+rVV10": 19.1, "PBEsol": 15.9, "LDA": 22.2}], "agreement": {"margin": 0.4, "all methods": {"on_each_member's_sign": {"agree": 3, "disagree": 0}, "on_each_pair's_order": {"agree": 3, "disagree": 0}}, "PBEsol against r²SCAN+rVV10": {"on_each_member's_sign": {"agree": 3, "disagree": 0}, "on_each_pair's_order": {"agree": 3, "disagree": 0}, "mean_difference": -0.8, "mean_absolute_difference_as_percent_of_the_mean_size": 18.4, "mean_absolute_difference_in_changes_between_members_as_percent_of_their_mean_size": 27.3}, "LDA against r²SCAN+rVV10": {"on_each_member's_sign": {"agree": 3, "disagree": 0}, "on_each_pair's_order": {"agree": 3, "disagree": 0}, "mean_difference": 1.37, "mean_absolute_difference_as_percent_of_the_mean_size": 13.5, "mean_absolute_difference_in_changes_between_members_as_percent_of_their_mean_size": 17.6}}}, {"quantity": "the permittivity between fields of ±1 MV/cm along the most polarisable axis", "methods_and_checks": [{"for": ["n = 0"], "about": "DFT in VASP at 0 K, in small ordered cells, from structures that the learned potential PET-MAD proposed. Each functional has its own relaxations. Of the checks against measurements that bear on such cells, r²SCAN+rVV10 passed none and missed 1, as the members' records say."}, {"for": ["n = 1 in 8 formula units, Sr₈Ti₇CO₂₄", "n = 1 in 4 formula units, Sr₄Ti₃CO₁₂"], "about": "DFT in VASP at 0 K, in small ordered cells, from structures that the learned potential PET-MAD proposed. Each functional has its own relaxations. Of the checks against measurements that bear on such cells, r²SCAN+rVV10 passed none and missed 1, as the members' records say. A doped cell is one arrangement in one shape of cell, either of which can decide the sign of a change."}], "members": [{"member": "n = 0", "note": "The field switches it in r²SCAN+rVV10 and PBEsol. Its own record lists a doubt.", "r²SCAN+rVV10": 239.0, "PBEsol": 267.0, "LDA": 195.0}, {"member": "n = 1 in 8 formula units, Sr₈Ti₇CO₂₄", "note": "Its own record lists a doubt.", "r²SCAN+rVV10": 105.0, "PBEsol": 114.0, "LDA": 91.1}, {"member": "n = 1 in 4 formula units, Sr₄Ti₃CO₁₂", "note": "Its own record lists a doubt.", "r²SCAN+rVV10": 64.9, "PBEsol": 79.1, "LDA": 55.4}], "agreement": {"margin": 5.8, "all methods": {"on_each_member's_sign": {"agree": 3, "disagree": 0}, "on_each_pair's_order": {"agree": 3, "disagree": 0}}, "PBEsol against r²SCAN+rVV10": {"on_each_member's_sign": {"agree": 3, "disagree": 0}, "on_each_pair's_order": {"agree": 3, "disagree": 0}, "mean_difference": 17.1, "mean_absolute_difference_as_percent_of_the_mean_size": 12.5, "mean_absolute_difference_in_changes_between_members_as_percent_of_their_mean_size": 10.9}, "LDA against r²SCAN+rVV10": {"on_each_member's_sign": {"agree": 3, "disagree": 0}, "on_each_pair's_order": {"agree": 3, "disagree": 0}, "mean_difference": -22.5, "mean_absolute_difference_as_percent_of_the_mean_size": 16.5, "mean_absolute_difference_in_changes_between_members_as_percent_of_their_mean_size": 19.8}}}, {"quantity": "the gap, in eV", "methods_and_checks": [{"for": ["n = 0"], "about": "DFT in VASP at 0 K, in small ordered cells, from structures that the learned potential PET-MAD proposed. Each functional has its own relaxations, but for the hybrids and any G₀W₀, which are on the r²SCAN+rVV10 structures. Of the checks against measurements that bear on such cells, HSE06 passed 1 and missed none, as the members' records say."}, {"for": ["n = 1 in 8 formula units, Sr₈Ti₇CO₂₄", "n = 1 in 4 formula units, Sr₄Ti₃CO₁₂"], "about": "DFT in VASP at 0 K, in small ordered cells, from structures that the learned potential PET-MAD proposed. Each functional has its own relaxations, but for the hybrids and any G₀W₀, which are on the r²SCAN+rVV10 structures. Of the checks against measurements that bear on such cells, HSE06 passed 1 and missed none, as the members' records say. A doped cell is one arrangement in one shape of cell, either of which can decide the sign of a change."}], "members": [{"member": "n = 0", "note": "Its own record lists a doubt.", "r²SCAN+rVV10": 2.38, "PBEsol": 2.12, "LDA": 1.98, "HSE06": 3.49, "dielectric-dependent hybrid": 3.42}, {"member": "n = 1 in 8 formula units, Sr₈Ti₇CO₂₄", "note": "Its own record lists a doubt.", "r²SCAN+rVV10": 2.51, "PBEsol": 2.14, "LDA": 2.1, "HSE06": 3.66, "dielectric-dependent hybrid": 3.8}, {"member": "n = 1 in 4 formula units, Sr₄Ti₃CO₁₂", "note": "Its own record lists a doubt.", "r²SCAN+rVV10": 2.66, "PBEsol": 2.3, "LDA": 2.27, "HSE06": 3.84, "dielectric-dependent hybrid": 4.23}], "agreement": {"margin": 0.02, "all methods": {"on_each_member's_sign": {"agree": 3, "disagree": 0}, "on_each_pair's_order": {"agree": 2, "disagree": 0, "too_close_to_tell": 1}}, "PBEsol against r²SCAN+rVV10": {"on_each_member's_sign": {"agree": 3, "disagree": 0}, "on_each_pair's_order": {"agree": 2, "disagree": 0, "too_close_to_tell": 1}, "mean_difference": -0.33, "mean_absolute_difference_as_percent_of_the_mean_size": 13.1, "mean_absolute_difference_in_changes_between_members_as_percent_of_their_mean_size": 39.3}, "LDA against r²SCAN+rVV10": {"on_each_member's_sign": {"agree": 3, "disagree": 0}, "on_each_pair's_order": {"agree": 3, "disagree": 0}, "mean_difference": -0.4, "mean_absolute_difference_as_percent_of_the_mean_size": 15.9, "mean_absolute_difference_in_changes_between_members_as_percent_of_their_mean_size": 7.1}, "HSE06 against r²SCAN+rVV10": {"on_each_member's_sign": {"agree": 3, "disagree": 0}, "on_each_pair's_order": {"agree": 3, "disagree": 0}, "mean_difference": 1.15, "mean_absolute_difference_as_percent_of_the_mean_size": 45.6, "mean_absolute_difference_in_changes_between_members_as_percent_of_their_mean_size": 25.0}, "dielectric-dependent hybrid against r²SCAN+rVV10": {"on_each_member's_sign": {"agree": 3, "disagree": 0}, "on_each_pair's_order": {"agree": 3, "disagree": 0}, "mean_difference": 1.3, "mean_absolute_difference_as_percent_of_the_mean_size": 51.7, "mean_absolute_difference_in_changes_between_members_as_percent_of_their_mean_size": 189.3}}}]}